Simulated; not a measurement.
{"formula": "Tl2Ag2USe4", "space_group": "C2/m", "property": "effective masses", "method": {"name": "r²SCAN+rVV10 without spin–orbit coupling or phonons, as the bare bands' conductivity masses, averaged over each edge's carriers at 300 K", "program": "The DFT code and BoltzTraP2 26.3.1"}, "notes": ["A carrier's mass is the harmonic mean over directions.", "The distance to the next band is the least at one k-point, among the states within 0.1 eV of the edge.", "The masses are averaged over magnetic domains.", "The moments are held in their order, which a real crystal may have lost at 300 K. Another order, even of nearly the same energy, can halve or double a heavy mass.", "In reality an actinide's 5f bands are much changed by spin–orbit coupling and by correlation, which are left out, so the figures for any edge that is made of them are only a rough guide.", "The remaining notes are on the crystal's structure and ground state.", "A crystal with this formula and space group has been made, but this one began from another, predicted structure, and needn't have the same arrangement of atoms.", "A partly filled 5f shell has several states in r²SCAN, and a calculation can end in one that is up to 0.1 eV per atom above the lowest, with another gap and another ranking of the magnetic orders.", "The ground state's moments on uranium are the spins alone, without the orbital moments that spin–orbit coupling brings. The real moments on uranium, and their order, may be quite different, or they may vanish.", "r²SCAN puts the filled 5f levels of uranium too high and the empty ones too low, so the real gap may be much wider than r²SCAN's.", "With spin–orbit coupling a gap in r²SCAN+rVV10 is usually too narrow, so it needn't be nearer the real one than the gap without.", "r²SCAN+rVV10 can choose the wrong magnetic order, or give one to a crystal that really has none."], "caution": "Some of these results are doubtful; see the notes after them.", "structure": {"cell": {"a": 15.281, "b": 4.238, "c": 7.852, "beta": 111.31}, "sites": [["Tl", "4i", 0.135, 0, 0.5756], ["Ag", "4i", 0.3174, 0, 0.0162], ["U", "2a", 0, 0, 0], ["Se", "4i", 0.1969, 0, 0.2064], ["Se", "4i", 0.4926, 0, 0.2426]], "relaxed_in": "r²SCAN+rVV10", "starting_structure": "a calculated one from the Alexandria database"}, "values": {"electron_mass_mₑ": 3.8, "electron_masses_by_direction_mₑ": {"at 14° from the normal to the ab plane": 2.8, "along b": 3.8, "at 14° from a": 6.0}, "electron_density_of_states_mass_mₑ": 4.9, "effective_density_of_conduction_states_at_300_K_per_cm3": 2.7e+20, "distance_to_the_next_conduction_band_of_its_spin_eV": 0.01, "hole_mass_mₑ": 4.3, "hole_masses_by_direction_mₑ": {"along b": 2.9, "at 6° from the normal to the bc plane": 4.5, "at 6° from c": 7.9}, "hole_density_of_states_mass_mₑ": 6.0, "effective_density_of_valence_states_at_300_K_per_cm3": 3.7e+20, "distance_to_the_next_valence_band_of_its_spin_eV": 0.13}, "ground_state": {"method": "r²SCAN+rVV10", "program": "dft", "energy_above_hull_meV_per_atom": 14, "magnetic_order": "antiferromagnetic"}, "notes_on_the_results": {"notes": ["The gap of these bands, 0.79 eV, is well under HSE06's, 1.77, so their edges may be other states than the real ones, or have other shapes.", "The magnetic cell is twice as large as the crystal's primitive cell. That folds the bands, so the next band can be the same one, brought from another wavevector.", "The remaining notes are on the crystal's structure and ground state.", "The crystal lies 14 meV per atom above another structure of this formula, a measured one (COD 4325666) in space group C2/m too but with its atoms arranged differently.", "The ground state's band edges weren't searched for again with spin–orbit coupling, so its gap with that may be too wide."], "on_the_method": {"known_error": "We have no test on magnets or on bands as narrow as its electrons' and holes', whose masses depend strongly on the functional, and whose real carriers often hop as small polarons."}}, "run_times": {"this_property": ["r²SCAN+rVV10 single point with band energies, 6 runs (18 atoms, 100 k-points, spin-polarised): from 46 s (bands at 61 k-points) to 5.6 min (bands at 320 k-points) on 16 vCPUs, summing to 14 min.", "BoltzTraP2, band interpolation and Boltzmann transport (18 atoms, 14 bands, 522 irreducible k-points): 13 s on 4 vCPUs (Intel Xeon).", "Together these used 3.7 vCPU-hours."]}}